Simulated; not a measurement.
{"material": "amorphous Si₅₈C₂₃H₁₉ at 2.174 g/cm³", "family": "covalent amorphous films", "design": {"base": "Si", "second": "H", "second_percent": 19, "third": "C", "third_percent": 23, "fourth": null, "fourth_percent": 0, "packing": 93}, "nominal_atomic_percent": {"C": 23.0, "H": 19.0, "Si": 58.0}, "method": "One cell of this glass, which learned potentials quenched from the melt and DFT then relaxed. One cell's values scatter about the glass's. Springs hindered gas molecules from forming while it was hot, and where there is Si they also hinder any O from bonding to C or H. The density is an input. So fast a quench leaves far more dangling bonds than a real film has, and the composition may really crystallise or unmix. VASP then calculated the cells in r²SCAN+rVV10 at one k-point, without spin. A cell counts as relaxed if no force is over 0.15 eV/Å. A learned potential proposes how the ions follow a strain or a field, and directions in which it slides are pinned. That can leave one cell's modulus a fifth too high. The moduli are Voigt's averages, an upper bound. Neighbours are counted within 0.4 Å of the sum of their covalent radii but not across four-membered rings, and their means are over the atoms other than hydrogen. The mean bond length averages each kind of bond's median, and leaves out bonds to hydrogen. The formation energy is from the elements' crystals and molecules, whose runs had their own cutoff and k-meshes, with no correction. The electrons' responses are plain r²SCAN's. The spectrum is of independent electrons on a finer mesh, with the empty bands raised by HSE06's shift. The index is at 633 nm, from ε∞ in a finite field, with that spectrum's dispersion. A defect's absorption can pull a cell's index below √ε∞.", "check_against_measurements": {"summary": "Against measurements on deposited films, at their measured densities, this method's mean error, and its root-mean-square error in a change, were: Young's modulus 15% high and 31% (9 cases, and 4 with no value); index 31% high and 76% (10 cases, and 7 with no value); dielectric constant κ 4% low and 23% (13 cases, and 1 with no value). Over amorphous materials of all sorts, they were 1% high and 2% for 50 bond lengths, and 1% high and 13% for 53 coordination numbers. The index did no better than predicting no change. No formation energy or thermal conductivity was compared.", "properties": {"Young's modulus": {"bar": "missed, with an error in a change of 31%, against a bar of 22% and 143% for predicting no change", "least_change_taken_as_resolved": "37%"}, "dielectric constant κ": {"bar": "missed, with an error in a change of 23%, against a bar of 15% and 40% for predicting no change", "least_change_taken_as_resolved": "27%"}, "mean bond length": {"bar": "missed, with an error in a change of 2.7% among films, against a bar of 2% and 22% for predicting no change", "least_change_taken_as_resolved": "4%"}, "mean coordination number": {"bar": "missed, with an error in a change of 13% (15% among films), against a bar of 10% and 69% for predicting no change", "least_change_taken_as_resolved": "17%"}}, "failed": {"refractive index": "an error in a change of 76%, against a bar of 3.5% and 18% for predicting no change"}}, "atoms_in_the_cell": {"C": 27, "H": 22, "Si": 68}, "density_g_per_cm3": 2.174, "youngs_modulus_gpa": 114.625, "mean_coordination": 3.979, "mean_bond_length_angstrom": 2.108, "formation_energy_ev_per_atom": 0.172, "pressure_gpa": -2.893, "bulk_modulus_gpa": 65.37, "shear_modulus_gpa": 47.454, "electronic_dielectric_constant": 8.953, "hse06_gap_between_levels_at_gamma_ev": 0.87, "failures": [], "structure_from_the_learned_potential": {"cubic_cell_side_angstrom": 11.989, "positions_angstrom": {"C": [[1.364, 8.927, 2.936], [5.388, 1.086, 2.933], [8.083, 11.785, 2.402], [6.657, 9.3, 3.977], [8.13, 4.603, 5.412], [0.987, 0.237, 1.99], [3.294, 10.763, 2.832], [3.714, 0.905, 0.637], [9.246, 10.747, 5.032], [2.612, 2.798, 2.849], [1.149, 9.631, 0.394], [10.422, 0.887, 3.637], [5.026, 3.657, 1.251], [6.613, 5.955, 3.216], [6.673, 1.188, 0.094], [8.328, 10.431, 11.744], [5.283, 3.535, 4.522], [9.718, 5.152, 2.915], [10.916, 7.425, 1.418], [10.517, 9.99, 2.379], [0.479, 10.965, 4.834], [7.918, 8.513, 1.813], [7.542, 1.402, 5.144], [10.744, 0.196, 0.469], [7.577, 2.985, 2.659], [5.669, 10.489, 1.229], [9.277, 7.684, 4.324]], "H": [[8.527, 9.146, 9.406], [7.285, 6.916, 6.72], [6.026, 10.167, 8.59], [11.867, 4.849, 1.27], [4.732, 2.628, 10.69], [8.866, 10.092, 7.601], [9.813, 8.033, 6.951], [4.677, 6.287, 1.072], [2.471, 3.749, 2.31], [1.145, 0.131, 11.145], [2.194, 1.954, 9.537], [5.341, 2.59, 7.14], [10.368, 10.613, 9.872], [7.813, 8.831, 6.339], [6.793, 0.807, 7.769], [8.216, 11.552, 9.267], [5.833, 10.002, 6.608], [1.456, 2.383, 0.434], [3.234, 6.534, 2.638], [3.382, 0.359, 11.734], [11.507, 2.569, 1.774], [4.405, 4.125, 8.311]], "Si": [[5.687, 10.368, 5.182], [7.228, 3.152, 4.497], [1.336, 3.126, 4.282], [9.787, 3.417, 11.886], [2.655, 9.329, 1.652], [0.473, 9.314, 5.906], [0.878, 5.39, 4.168], [11.518, 11.716, 7.838], [5.794, 0.681, 4.763], [8.222, 4.119, 9.929], [3.654, 9.935, 4.395], [0.541, 11.423, 0.321], [3.036, 9.212, 9.292], [7.097, 10.176, 2.385], [8.013, 1.146, 6.982], [11.979, 8.919, 1.732], [5.032, 2.142, 0.073], [4.501, 11.788, 1.93], [0.809, 9.788, 8.234], [10.391, 5.179, 10.56], [2.171, 1.592, 1.474], [9.886, 3.979, 6.049], [8.488, 5.905, 4.018], [6.652, 4.526, 1.836], [11.146, 1.714, 8.964], [6.543, 11.206, 11.717], [1.673, 8.422, 11.022], [10.244, 7.329, 11.574], [4.929, 8.704, 1.037], [3.151, 6.846, 8.732], [8.902, 10.461, 9.994], [3.081, 6.277, 4.105], [11.618, 5.72, 6.136], [1.476, 10.908, 3.245], [11.306, 5.785, 2.292], [6.046, 7.953, 10.992], [10.245, 1.33, 11.086], [2.183, 2.315, 6.358], [7.975, 1.937, 10.917], [6.129, 5.581, 10.439], [6.42, 7.767, 2.711], [6.706, 5.574, 6.458], [9.426, 11.096, 1.183], [9.267, 2.878, 8.028], [4.567, 2.357, 5.895], [9.608, 8.303, 2.559], [10.597, 7.747, 5.713], [1.263, 2.766, 8.692], [8.243, 9.125, 4.966], [0.584, 0.536, 5.972], [8.7, 0.334, 4.082], [8.12, 8.542, 11.96], [5.326, 9.935, 9.883], [7.022, 1.304, 1.975], [5.112, 5.438, 8.327], [4.515, 2.808, 2.937], [0.719, 4.798, 9.824], [0.811, 6.363, 8.155], [11.854, 8.043, 9.586], [11.207, 2.121, 4.836], [10.777, 10.997, 3.993], [11.319, 1.122, 2.041], [8.951, 3.936, 1.915], [9.422, 11.233, 6.845], [4.475, 5.136, 0.153], [2.07, 8.322, 4.557], [2.484, 6.059, 10.957], [5.328, 5.426, 4.574]]}}, "structure_relaxed_by_dft": {"cubic_cell_side_angstrom": 11.989, "positions_angstrom": {"C": [[1.354, 8.932, 2.942], [5.391, 1.084, 2.937], [8.079, 11.776, 2.403], [6.64, 9.305, 3.986], [8.12, 4.607, 5.414], [0.994, 0.225, 2.013], [3.323, 10.724, 2.835], [3.701, 0.889, 0.645], [9.231, 10.74, 5.039], [2.613, 2.803, 2.848], [1.152, 9.623, 0.401], [10.414, 0.893, 3.652], [5.032, 3.643, 1.237], [6.613, 5.947, 3.2], [6.659, 1.159, 0.093], [8.334, 10.436, 11.749], [5.288, 3.536, 4.509], [9.746, 5.1, 2.944], [10.909, 7.419, 1.448], [10.518, 9.994, 2.389], [0.479, 10.971, 4.857], [7.913, 8.52, 1.819], [7.54, 1.407, 5.142], [10.742, 0.219, 0.479], [7.599, 2.969, 2.629], [5.652, 10.471, 1.225], [9.272, 7.68, 4.332]], "H": [[8.657, 9.148, 9.407], [7.283, 6.935, 6.714], [6.124, 10.131, 8.588], [11.925, 4.851, 1.282], [4.698, 2.593, 10.671], [8.824, 10.112, 7.605], [9.813, 8.059, 6.978], [4.693, 6.274, 1.078], [2.488, 3.761, 2.306], [1.152, 0.132, 11.153], [2.208, 1.889, 9.477], [5.372, 2.599, 7.14], [10.404, 10.708, 9.949], [7.793, 8.827, 6.345], [6.791, 0.781, 7.758], [8.224, 11.535, 9.25], [5.85, 10.03, 6.633], [1.418, 2.355, 0.424], [3.214, 6.499, 2.595], [3.361, 0.329, 11.748], [11.542, 2.58, 1.816], [4.346, 4.14, 8.272]], "Si": [[5.695, 10.388, 5.205], [7.237, 3.15, 4.462], [1.34, 3.147, 4.276], [9.776, 3.499, 11.809], [2.645, 9.316, 1.645], [0.46, 9.314, 5.923], [0.872, 5.416, 4.169], [11.498, 11.725, 7.856], [5.792, 0.7, 4.764], [8.207, 4.085, 9.932], [3.672, 9.907, 4.406], [0.534, 11.429, 0.331], [3.06, 9.241, 9.307], [7.082, 10.178, 2.388], [8.014, 1.155, 6.983], [11.966, 8.916, 1.742], [5.019, 2.114, 0.059], [4.511, 11.786, 1.935], [0.782, 9.789, 8.268], [10.395, 5.279, 10.42], [2.167, 1.593, 1.471], [9.889, 3.98, 6.046], [8.489, 5.888, 4.005], [6.682, 4.549, 1.763], [11.121, 1.718, 8.988], [6.542, 11.193, 11.725], [1.681, 8.405, 11.014], [10.27, 7.34, 11.579], [4.929, 8.679, 1.045], [3.143, 6.881, 8.709], [8.94, 10.483, 10.01], [3.092, 6.29, 4.076], [11.622, 5.718, 6.158], [1.473, 10.893, 3.258], [11.309, 5.768, 2.296], [6.061, 7.937, 11.003], [10.198, 1.374, 11.108], [2.185, 2.337, 6.353], [7.89, 1.887, 10.823], [6.107, 5.559, 10.428], [6.427, 7.753, 2.713], [6.693, 5.592, 6.463], [9.431, 11.102, 1.2], [9.247, 2.904, 8.031], [4.579, 2.382, 5.9], [9.603, 8.307, 2.569], [10.586, 7.739, 5.736], [1.26, 2.754, 8.701], [8.233, 9.118, 4.968], [0.559, 0.554, 5.998], [8.688, 0.333, 4.078], [8.136, 8.547, 11.959], [5.392, 9.923, 9.869], [7.025, 1.296, 1.964], [5.08, 5.44, 8.312], [4.525, 2.812, 2.925], [0.753, 4.777, 9.867], [0.801, 6.345, 8.191], [11.831, 8.042, 9.619], [11.21, 2.132, 4.845], [10.767, 11.008, 4.002], [11.323, 1.131, 2.059], [8.949, 3.947, 1.868], [9.403, 11.24, 6.848], [4.461, 5.125, 0.15], [2.048, 8.32, 4.563], [2.51, 6.062, 10.958], [5.333, 5.431, 4.564]]}}, "run_times": ["melt and quenches on learned NEPs in LAMMPS, and an anneal on PET-MAD-S 1.6, 6 runs (114 to 117 atoms): 2,582 to 5,402 s each on 4 vCPUs (AMD EPYC, Intel Xeon).", "r²SCAN+rVV10 relaxation in VASP, 5 runs (114 to 117 atoms): 644 to 1,085 s each on 16 vCPUs (AMD EPYC, Intel Xeon).", "r²SCAN response to a field in VASP (117 atoms): 1,121 s on 16 vCPUs (Intel Xeon).", "r²SCAN+rVV10 force constants in VASP (117 atoms): 799 s on 16 vCPUs (AMD EPYC).", "r²SCAN+rVV10 elastic constants in VASP, 5 runs (114 to 117 atoms): 796 to 1,400 s each on 16 vCPUs (AMD EPYC).", "HSE06 levels in VASP, 3 runs (114 to 117 atoms): 106 to 704 s each on 16 vCPUs (AMD EPYC, Intel Xeon).", "r²SCAN optical spectrum in VASP, 3 runs (114 to 117 atoms): 418 to 550 s each on 16 vCPUs (AMD EPYC).", "r²SCAN response to a field in VASP, with no result, 2 runs: 89 to 160 s each on 16 vCPUs (AMD EPYC)."]}